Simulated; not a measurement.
{"formula": "C14H17N3O4", "space_group": "P-1", "property": "orbital make-up of the electronic states", "method": {"name": "r²SCAN+rVV10, with Löwdin's projections of the states", "program": "our DFT code", "known_error": "In our tests on 61 crystals, our DFT code and VASP agreed within 0.05 eV on a centre and 1 point on a share nine times in ten, but another choice of orbitals often changes a share by 10 to 60% of itself, and typically moves a centre by 0.1 eV, or by 0.3 for an early metal's d and 0.7 for a metal's p."}, "notes": ["Our DFT code projects the states on free atoms' orbitals, made orthogonal by Löwdin's method, and our own script averages over energy, so counts and shares are approximate.", "A shell's centre is the mean energy of the middle 80% of its filled states, over all its element's atoms, and its marks are the means around their 10% and 90% points. Its count includes its share of the bonds, so a formally empty shell has one too.", "Energies are from the valence-band top, and states are counted down to −12 eV. A shell may have gaps between its marks, so its centre is a mean and needn't be a level. Weight in a distant band can pull a mark far out, and the centre too.", "The shares of the highest filled and the lowest empty state are means over any states that are degenerate with them. Those within 0.3 eV can differ, since a flatter band nearby can outweigh that state.", "The rest of the states lies in shells that aren't named, such as most elements' outer s, or in no orbital, as between the atoms.", "The remaining notes are on the crystal's structure and ground state.", "In a crystal of molecules, the gap in r²SCAN+rVV10 was typically 35 to 45% narrower than by G₀W₀ in our tests."], "caution": "Some of these results are doubtful; see the notes after them.", "structure": {"cell": {"a": 7.387, "b": 7.583, "c": 12.996, "alpha": 92.02, "beta": 75.22, "gamma": 74.17}, "sites": [["C", "2i", 0.0105, 0.2768, 0.0016], ["C", "2i", 0.0538, 0.5563, 0.6517], ["C", "2i", 0.0879, 0.0645, 0.1635], ["C", "2i", 0.1041, 0.861, 0.8414], ["C", "2i", 0.1318, 0.9513, 0.25], ["C", "2i", 0.1321, 0.3424, 0.3527], ["C", "2i", 0.1356, 0.2417, 0.4391], ["C", "2i", 0.1454, 0.7548, 0.9222], ["C", "2i", 0.2024, 0.2047, 0.0064], ["C", "2i", 0.1985, 0.6634, 0.5013], ["C", "2i", 0.2416, 0.0978, 0.087], ["C", "2i", 0.2465, 0.3323, 0.7321], ["C", "2i", 0.3516, 0.6756, 0.9282], ["C", "2i", 0.4805, 0.1371, 0.3844], ["H", "2i", 0.0077, 0.873, 0.3865], ["H", "2i", 0.0203, 0.6405, 0.0618], ["H", "2i", 0.2219, 0.888, 0.7813], ["H", "2i", 0.2168, 0.2418, 0.793], ["H", "2i", 0.2604, 0.3519, 0.2937], ["H", "2i", 0.3219, 0.2309, 0.9467], ["H", "2i", 0.3188, 0.2506, 0.6546], ["H", "2i", 0.3371, 0.4132, 0.752], ["H", "2i", 0.3465, 0.7407, 0.3649], ["H", "2i", 0.3635, 0.7067, 1.0086], ["H", "2i", 0.3899, 0.0397, 0.0921], ["H", "2i", 0.4007, 0.5253, 0.9103], ["H", "2i", 0.4047, 0.9436, 0.5838], ["H", "2i", 0.4532, 0.7308, 0.8717], ["H", "2i", 0.4952, 0.591, 0.4314], ["H", "2i", 0.4883, 0.0717, 0.3064], ["H", "2i", 0.4941, 0.2764, 0.378], ["O", "2i", 0.0246, 0.0509, 0.6748], ["O", "2i", 0.0592, 0.4507, 0.7314], ["O", "2i", 0.3005, 0.8691, 0.2499], ["O", "2i", 0.2992, 0.141, 0.4593], ["N", "2i", 0.0269, 0.7628, 0.4878], ["N", "2i", 0.2191, 0.5585, 0.5819], ["N", "2i", 0.3607, 0.6671, 0.4279]], "relaxed_in": "r²SCAN+rVV10", "starting_structure": "a measured one from the Crystallography Open Database"}, "values": {"filled_shells": {"C 2p": {"electrons_per_atom": 2.6, "centre_eV": -5.21, "lower_mark_eV": -9.2, "upper_mark_eV": -1.5}, "H 1s": {"electrons_per_atom": 0.6, "centre_eV": -5.75, "lower_mark_eV": -9.7, "upper_mark_eV": -3.0}, "O 2p": {"electrons_per_atom": 4.4, "centre_eV": -4.35, "lower_mark_eV": -8.4, "upper_mark_eV": -1.3}, "N 2p": {"electrons_per_atom": 3.9, "centre_eV": -4.45, "lower_mark_eV": -10.1, "upper_mark_eV": -0.8}}, "shares_within_0.3_eV_of_the_valence_band_top_percent": {"N 2p": 47, "C 2p": 44, "O 2p": 7, "H 1s": 1, "the rest": 1}, "shares_within_0.3_eV_of_the_conduction_band_bottom_percent": {"C 2p": 78, "O 2p": 15, "H 1s": 2, "the rest": 5}, "shares_of_the_highest_filled_state_percent": {"C 2p": 49, "N 2p": 43, "O 2p": 7, "H 1s": 1, "the rest": 1}, "shares_of_the_lowest_empty_state_percent": {"C 2p": 78, "O 2p": 14, "H 1s": 1, "the rest": 6}}, "ground_state": {"method": "r²SCAN+rVV10", "program": "our DFT code", "energy_above_hull_meV_per_atom": 173, "magnetic_order": "none"}, "notes_on_the_results": {"notes": ["What a shell has below the lowest energy that is counted, as in the 2s bands of N, O and F, is left out, so its count can be short. That limit may run through a band here, so the marks and centres of N 2p may depend on it.", "The remaining notes are on the crystal's structure and ground state.", "Its volume ends 9% smaller than in the measured structure from which it began. The calculation leaves out thermal and zero-point expansion."]}, "run_times": {"this_property": ["Our DFT code, r²SCAN+rVV10 single point with density of states (76 atoms, 48 k-points, 320-point k-mesh for the density of states): 18 min on 16 vCPUs (Intel Xeon)."]}}